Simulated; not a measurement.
{"formula": "Ca8Mg", "space_group": "I4/mmm", "property": "orbital make-up of the electronic states", "method": {"name": "r²SCAN, with Löwdin's projections of the states", "program": "our DFT code", "known_error": "In our tests on 61 crystals, our DFT code and VASP agreed within 0.05 eV on a centre and 1 point on a share nine times in ten, but another choice of orbitals often changes a share by 10 to 60% of itself, and typically moves a centre by 0.1 eV, or by 0.3 for an early metal's d and 0.7 for a metal's p."}, "notes": ["Our DFT code projects the states on free atoms' orbitals, made orthogonal by Löwdin's method, and our own script averages over energy, so counts and shares are approximate.", "Densities of states are of both spins, and are converged to about 5%, except beside narrow peaks and in dips. Those at the Fermi level are averaged over about 0.1 eV, so beside a steep edge they take in its tail.", "The rest of the states lies in shells that aren't named, such as most elements' outer s, or in no orbital, as between the atoms. Most metals' empty p shells aren't projected on, so their neighbours' counts and shares take in part of that weight.", "The empty d shell of Ca is projected on for the shares, and not for the counts.", "The d shell of Ca is wide enough to take in part of the neighbours' states, so its weight at the Fermi level can be too high."], "structure": {"cell": {"a": 11.581, "c": 5.392}, "sites": [["Ca", "8h", 0.3401, 0.3401, 0], ["Ca", "8i", 0.3281, 0, 0], ["Mg", "2a", 0, 0, 0]], "relaxed_in": "r²SCAN", "starting_structure": "a calculated one from the Alexandria database"}, "values": {"states_at_the_fermi_level_per_eV_per_atom": 1.05, "mean_states_per_eV_per_atom_in_ranges_from_the_fermi_level": {"−1.5 to 0 eV": 0.76, "−0.3 to 0 eV": 1.15, "0 to 0.3 eV": 0.87, "0 to 1.5 eV": 1.42}, "shares_at_the_fermi_level_percent": {"Ca 3d": 69, "the rest": 31}, "states_at_the_fermi_level_per_eV_per_atom_of_its_element": {"Ca 3d": 0.81}}, "ground_state": {"method": "r²SCAN", "program": "our DFT code", "energy_above_hull_meV_per_atom": 26, "magnetic_order": "none"}, "notes_on_the_results": {"notes": ["This analysis names no shell of its elements.", "Within 1.5 eV of the Fermi level the density of states, per eV and atom and averaged over about 0.1 eV, is highest (2.36) at +1.10 eV. It stays above half of that from +0.58 to +1.43 eV. Within 1.5 eV of the Fermi level it is lowest (0.52) at −1.30 eV."]}, "run_times": {"this_property": ["Our DFT code, r²SCAN single point with density of states (9 atoms, 7×7×7 k-mesh, 14×14×14 k-mesh for the density of states): 32 s on 16 vCPUs (AMD EPYC)."]}}